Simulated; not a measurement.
{"material": "amorphous SiO₂/largely crystalline HfO₂ with an oxide layer of 50% Li and 50% Mg", "family": "dipole layers between amorphous silica and largely crystalline hafnia", "design": {"dopant": "Li", "codopant": "Mg", "share": 50}, "added_cations_1e14_per_cm2": {"Li": 3.63, "Mg": 3.63}, "method": "Learned potentials made this structure. NEP89 quenched the two films, and PET-MAD relaxed them, and then, with every mass set to 25 u, melted the middle of the stack at 5000 K, held it at 3200 K for 4.5 ps, cooled it to 1400 K in 9 ps and then to 100 K, and relaxed it. r²SCAN at 500 eV (PAW, Γ point, dipole correction) then relaxed it for up to 12 steps, towards 0.12 eV/Å. Atoms tagged 0 stayed where the potentials put them, and those tagged 2 moved as one body. The undoped stacks' and crystalline oxides' values were calculated beforehand in the DFT code, with the same PAW files. A threshold shift is the vacuum step of a blank, which is the same stack with a layer of HfO₂, less this stack's.", "check_against_measurements": "This method missed its check: for six elements, differences between mean shifts were 0.32 V off, where 0.25 was allowed and predicting no change gives 0.44. That supports a large change's direction, and not its size. The other quantities are unchecked. No measured shift was compared for Li.", "limits": "There is no silicon channel, gate metal or fixed charge, and the layer was put at the interface by hand. The potentials have no explicit long-range electrostatics. PET-MAD's energies favour large dipoles more than r²SCAN's do, so it probably exaggerates differences between layers. The slab's free faces can set its gap. The melt's height is fixed by an assumed volume for each oxide, which the added thickness mostly repeats.", "note": "This is one small glass. Its step scatters from glass to glass by 0.6 to 1.2 V, depending on the layer, so only the mean of many is a prediction. A state's shares are as the DFT code divides it among the atoms, and another division would give other shares.", "zero_of_the_shifts": "The blank only adds HfO₂ to HfO₂, which should shift nothing, yet its vacuum step lies 0.26 ± 0.05 V from that of the stack with no layer, for an unknown cause. So the zero of these shifts is unsure by about that much, and those from the blank were mostly more negative than the measured ones.", "threshold_shift_of_all_cells_V": {"mean": -0.678, "standard_error": 0.085, "cells": 128, "mean_from_the_stack_with_no_layer": -0.414}, "r2SCAN": {"vacuum_step_hafnia_less_silica_eV": -1.596, "slab_gap_eV": 4.057, "highest_filled_state_shares": {"Si": 0.01, "O": 0.95, "Hf": 0.03, "Mg": 0.01, "Li": 0.0}, "lowest_empty_state_shares": {"Si": 0.0, "O": 0.39, "Hf": 0.6, "Mg": 0.01, "Li": 0.0}, "threshold_shift_V": -0.236, "largest_force_left_eV_per_angstrom": 0.11, "dopants": {"Li": {"effective_coordination_number": 2.91, "oxygen_bond_angstrom": 1.979, "share_of_its_oxygens_on_Si": 0.55, "share_of_its_oxygens_on_Hf": 0.64}, "Mg": {"effective_coordination_number": 4.35, "oxygen_bond_angstrom": 2.036, "share_of_its_oxygens_on_Si": 0.29, "share_of_its_oxygens_on_Hf": 0.82}}, "Si_O_Si_bridges": 40, "oxygens_on_one_Si": 16, "O_O_bonds": 0}, "structure_from_the_learned_potentials": {"cell_angstrom": [10.5, 10.5, 28.0], "elements": "Si O O O O Si O Si O O O O O O O O Si O O O O Si Si O Si Si Si Si O O O O O O O O O Si O O O Si Si O O O Si O Si Si Si Si O O Si O O O O O O O Si Si O O Si Si O Si O O Hf O O O Hf O O Hf O Hf Hf Hf O O O Hf Hf Hf O O O O O O O O O O O Hf O Hf Hf O O O Hf Hf O Hf O Hf O O O O O Hf Hf O O O O O Hf O O O O Hf Hf O Hf O O O O O O O Hf Hf Mg O Li Li O Mg Li Li O Mg O Mg O O", "tags": "11111001100110100000000001110111011111111100100110011011011010110000000121211111112121121212121212212222112111111121222221222111221221112222122211111111111111", "positions_angstrom": [[2.873, 0.776, 11.027], [7.112, 3.699, 11.033], [9.382, 0.074, 16.639], [2.298, 4.912, 11.968], [4.276, 0.174, 10.498], [8.188, 0.898, 6.866], [1.486, 5.811, 5.217], [3.399, 3.756, 11.705], [8.132, 7.03, 13.108], [5.612, 6.841, 7.214], [10.018, 4.666, 8.476], [8.262, 1.342, 11.132], [1.644, 2.529, 14.167], [2.063, 1.444, 7.837], [8.862, 9.371, 10.295], [3.98, 1.221, 5.888], [5.26, 0.381, 6.459], [0.76, 6.857, 7.532], [5.217, 0.581, 8.06], [10.128, 4.132, 5.97], [8.543, 2.496, 7.193], [6.962, 6.324, 8.012], [1.515, 7.2, 6.126], [6.756, 0.891, 6.054], [4.861, 9.972, 9.168], [1.308, 6.086, 11.426], [9.441, 0.342, 10.755], [8.232, 1.069, 15.984], [9.312, 0.175, 5.892], [2.793, 2.391, 11.049], [5.639, 7.678, 13.949], [10.361, 5.886, 12.162], [3.102, 7.544, 6.34], [1.759, 7.593, 11.757], [6.308, 1.748, 12.637], [2.607, 0.211, 12.53], [6.251, 9.356, 9.761], [9.644, 6.527, 13.495], [1.853, 0.072, 9.984], [10.185, 1.219, 9.552], [6.432, 5.552, 9.327], [7.636, 2.524, 12.026], [1.259, 4.335, 5.93], [4.125, 8.691, 8.475], [1.382, 5.826, 9.834], [7.865, 5.227, 7.147], [2.407, 1.551, 6.207], [4.909, 4.608, 16.934], [6.117, 1.278, 14.15], [0.943, 5.465, 8.353], [9.067, 4.085, 7.225], [7.732, 9.165, 9.16], [8.595, 3.087, 13.155], [0.387, 9.993, 7.756], [6.591, 6.532, 13.306], [4.438, 7.38, 16.571], [1.448, 0.438, 5.511], [6.631, 5.358, 14.45], [6.274, 2.583, 15.112], [7.754, 7.709, 8.445], [7.408, 0.335, 14.726], [8.077, 10.421, 8.211], [6.063, 4.874, 10.736], [2.865, 3.575, 14.514], [0.643, 8.482, 5.574], [5.111, 9.277, 6.135], [0.287, 9.986, 6.133], [4.492, 8.036, 7.018], [2.027, 2.975, 5.473], [0.948, 0.635, 8.757], [1.867, 4.512, 7.433], [3.902, 3.454, 13.234], [8.506, 9.63, 21.245], [0.855, 2.018, 18.284], [4.626, 9.623, 22.731], [7.296, 7.784, 16.41], [0.557, 9.324, 16.42], [8.496, 9.787, 19.165], [2.343, 0.034, 16.51], [3.086, 7.098, 15.176], [4.538, 0.921, 17.708], [6.202, 6.095, 16.334], [0.672, 0.869, 22.342], [1.105, 9.144, 12.87], [7.391, 0.881, 20.961], [0.785, 9.937, 18.41], [3.317, 9.509, 19.163], [5.923, 0.876, 22.355], [5.258, 2.668, 16.822], [3.264, 6.114, 21.25], [7.149, 1.124, 17.22], [1.817, 9.616, 22.769], [6.116, 6.555, 18.453], [4.626, 6.118, 22.732], [3.469, 6.144, 19.151], [1.818, 6.114, 22.769], [0.814, 10.31, 14.594], [7.071, 6.13, 22.783], [1.821, 2.615, 22.768], [8.558, 6.209, 19.168], [4.676, 4.374, 20.767], [0.674, 7.867, 22.346], [4.672, 0.871, 20.77], [0.673, 4.366, 22.345], [2.673, 0.75, 14.641], [9.631, 5.527, 14.767], [4.629, 2.626, 22.724], [7.752, 4.793, 16.835], [9.788, 0.857, 18.6], [4.47, 7.838, 18.621], [0.203, 4.832, 17.771], [6.124, 0.763, 18.933], [1.569, 7.508, 16.313], [2.561, 0.781, 18.4], [9.919, 0.881, 20.758], [5.953, 2.844, 18.744], [9.923, 7.875, 20.762], [4.676, 7.866, 20.773], [9.876, 9.63, 22.716], [5.922, 4.376, 22.357], [8.509, 6.13, 21.25], [3.126, 2.66, 19.154], [7.394, 7.878, 20.965], [7.072, 2.627, 22.777], [7.068, 9.628, 22.774], [6.063, 9.212, 18.664], [8.905, 4.422, 18.38], [3.488, 2.573, 15.694], [2.145, 0.866, 20.954], [9.877, 6.124, 22.723], [8.705, 2.537, 19.135], [8.507, 2.631, 21.246], [3.262, 9.617, 21.252], [9.012, 2.423, 15.721], [7.846, 7.976, 18.296], [10.454, 7.872, 13.966], [9.92, 4.378, 20.761], [2.149, 7.865, 20.96], [7.394, 4.383, 20.966], [2.145, 4.366, 20.955], [9.781, 7.918, 17.391], [9.879, 2.626, 22.718], [5.925, 7.874, 22.359], [3.262, 2.618, 21.247], [5.051, 4.735, 18.92], [10.397, 10.445, 11.975], [6.941, 8.858, 14.921], [4.549, 9.162, 13.321], [4.756, 0.42, 14.343], [1.587, 3.839, 18.785], [0.399, 8.139, 19.136], [10.19, 2.357, 14.033], [2.654, 5.129, 14.897], [10.469, 6.269, 16.41], [4.564, 4.252, 10.714], [8.174, 4.027, 14.866], [6.044, 6.014, 11.885], [2.863, 8.724, 14.109]]}, "structure_after_r2SCAN": {"cell_angstrom": [10.5, 10.5, 28.0], "elements": "Si O O O O Si O Si O O O O O O O O Si O O O O Si Si O Si Si Si Si O O O O O O O O O Si O O O Si Si O O O Si O Si Si Si Si O O Si O O O O O O O Si Si O O Si Si O Si O O Hf O O O Hf O O Hf O Hf Hf Hf O O O Hf Hf Hf O O O O O O O O O O O Hf O Hf Hf O O O Hf Hf O Hf O Hf O O O O O Hf Hf O O O O O Hf O O O O Hf Hf O Hf O O O O O O O Hf Hf Mg O Li Li O Mg Li Li O Mg O Mg O O", "tags": "11111001100110100000000001110111011111111100100110011011011010110000000121211111112121121212121212212222112111111121222221222111221221112222122211111111111111", "positions_angstrom": [[2.885, 0.778, 11.019], [7.125, 3.642, 11.019], [9.575, -0.012, 16.652], [2.3, 4.88, 11.975], [4.29, 0.18, 10.495], [8.188, 0.898, 6.866], [1.486, 5.811, 5.217], [3.422, 3.748, 11.693], [8.152, 7.019, 13.216], [5.612, 6.841, 7.214], [10.018, 4.666, 8.476], [8.309, 1.305, 11.16], [1.778, 2.518, 14.224], [2.063, 1.444, 7.837], [8.875, 9.351, 10.293], [3.98, 1.221, 5.888], [5.26, 0.381, 6.459], [0.76, 6.857, 7.532], [5.217, 0.581, 8.06], [10.128, 4.132, 5.97], [8.543, 2.496, 7.193], [6.962, 6.324, 8.012], [1.515, 7.2, 6.126], [6.756, 0.891, 6.054], [4.861, 9.972, 9.168], [1.321, 6.066, 11.433], [9.477, 0.303, 10.773], [8.423, 0.976, 15.99], [9.312, 0.175, 5.892], [2.807, 2.394, 11.025], [5.618, 7.53, 14.023], [10.367, 5.903, 12.167], [3.102, 7.544, 6.34], [1.805, 7.562, 11.771], [6.408, 1.714, 12.687], [2.652, 0.227, 12.529], [6.254, 9.354, 9.76], [9.695, 6.526, 13.532], [1.87, 0.067, 9.975], [10.195, 1.206, 9.57], [6.46, 5.552, 9.342], [7.7, 2.506, 12.033], [1.259, 4.335, 5.93], [4.125, 8.691, 8.475], [1.381, 5.814, 9.839], [7.865, 5.227, 7.147], [2.407, 1.551, 6.207], [5.085, 4.525, 17.002], [6.267, 1.206, 14.191], [0.943, 5.465, 8.353], [9.067, 4.085, 7.225], [7.737, 9.164, 9.159], [8.682, 3.095, 13.133], [0.387, 9.993, 7.756], [6.635, 6.429, 13.367], [4.62, 7.323, 16.624], [1.448, 0.438, 5.511], [6.725, 5.257, 14.501], [6.435, 2.502, 15.163], [7.754, 7.709, 8.445], [7.556, 0.249, 14.748], [8.077, 10.421, 8.211], [6.096, 4.84, 10.737], [3.023, 3.546, 14.53], [0.643, 8.482, 5.574], [5.111, 9.277, 6.135], [0.287, 9.986, 6.133], [4.492, 8.036, 7.018], [2.027, 2.975, 5.473], [0.948, 0.635, 8.757], [1.867, 4.512, 7.433], [3.987, 3.423, 13.196], [8.745, 9.543, 21.279], [1.072, 1.933, 18.302], [4.864, 9.536, 22.765], [7.472, 7.699, 16.439], [0.77, 9.251, 16.425], [8.721, 9.7, 19.194], [2.539, -0.017, 16.516], [3.363, 7.085, 15.124], [4.753, 0.827, 17.743], [6.38, 6.0, 16.406], [0.91, 0.782, 22.376], [1.192, 9.12, 12.885], [7.63, 0.794, 20.996], [0.997, 9.853, 18.428], [3.532, 9.42, 19.192], [6.162, 0.789, 22.39], [5.426, 2.587, 16.874], [3.502, 6.027, 21.285], [7.365, 1.043, 17.245], [2.055, 9.529, 22.804], [6.335, 6.47, 18.491], [4.864, 6.031, 22.767], [3.696, 6.063, 19.194], [2.057, 6.027, 22.804], [0.975, 10.262, 14.622], [7.31, 6.043, 22.818], [2.06, 2.528, 22.803], [8.782, 6.12, 19.196], [4.914, 4.287, 20.802], [0.913, 7.78, 22.381], [4.911, 0.784, 20.804], [0.912, 4.28, 22.38], [2.819, 0.717, 14.645], [9.748, 5.499, 14.783], [4.868, 2.539, 22.759], [7.933, 4.693, 16.877], [10.005, 0.773, 18.619], [4.687, 7.765, 18.653], [0.409, 4.744, 17.767], [6.352, 0.678, 18.963], [1.787, 7.463, 16.223], [2.779, 0.684, 18.413], [10.157, 0.794, 20.792], [6.168, 2.748, 18.781], [10.162, 7.788, 20.797], [4.915, 7.779, 20.807], [10.115, 9.543, 22.75], [6.161, 4.289, 22.392], [8.748, 6.043, 21.285], [3.354, 2.578, 19.17], [7.633, 7.791, 20.999], [7.31, 2.54, 22.812], [7.307, 9.541, 22.809], [6.286, 9.125, 18.698], [9.122, 4.342, 18.401], [3.674, 2.534, 15.69], [2.384, 0.779, 20.988], [10.116, 6.038, 22.758], [8.934, 2.457, 19.16], [8.746, 2.544, 21.281], [3.5, 9.53, 21.286], [9.189, 2.331, 15.683], [8.066, 7.89, 18.314], [10.494, 7.882, 13.971], [10.159, 4.291, 20.796], [2.388, 7.778, 20.995], [7.632, 4.296, 21.001], [2.384, 4.279, 20.99], [9.997, 7.822, 17.411], [10.118, 2.539, 22.752], [6.163, 7.787, 22.394], [3.5, 2.531, 21.282], [5.262, 4.651, 18.963], [10.448, 10.396, 11.98], [7.102, 8.749, 14.925], [4.685, 9.126, 13.309], [4.9, 0.349, 14.36], [1.813, 3.751, 18.775], [0.574, 8.068, 19.138], [10.325, 2.37, 13.992], [2.874, 5.112, 14.907], [10.717, 6.191, 16.396], [4.577, 4.27, 10.7], [8.303, 3.953, 14.889], [6.121, 5.943, 11.926], [3.005, 8.701, 14.068]]}, "run_times": ["melt and quench of 2 cells with the learned potential PET-MAD, 64 runs (158 atoms): 2,810 to 4,881 s each on 4 vCPUs (AMD EPYC, Intel Xeon).", "r²SCAN relaxation, 128 runs (158 atoms): 86 to 916 s each on 16 vCPUs (AMD EPYC, Intel Xeon).", "HSE06 single point, 4 runs (158 atoms): 367 to 1,049 s each on 16 vCPUs (AMD EPYC, Intel Xeon)."]}